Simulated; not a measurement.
{"property": "how strain changes a hop's barrier", "host": "orthorhombic NiSi", "formula": "NiSi", "defect": "Ru on a site of Ni paired with a vacancy of Ni", "symbol": "Ru_Ni–v_Ni", "method": "Plane-wave PAW DFT, in a supercell of 96 sites with 4×4×4 k-points, Methfessel–Paxton smearing of 0.2 eV and the defect's own symmetry, at 0 K and without vibrations, dispersion or spin–orbit coupling. The starts are the lowest form and the highest saddle of the lowest path for long-range travel that a search with elastic bands had found in r²SCAN, without strain and with an older build. That path keeps the vacancy within 4.3 Å of the guest. PBEsol relaxed the atoms to 0.005 eV/Å without strain, and to 0.01 at each strain of the series. The saddle, to twice those forces, came from a minimum-mode search on 2×2×2 k-points that tested its curvature and order once but not its ends, and was mostly followed by relaxations across that mode and our own Newton steps along it. r²SCAN and RPBE each moved the atoms again, without strain. Each method has its own lattice and elastic constants, and its cutoff's middle is 390 eV in PBEsol, 570 eV in r²SCAN and 390 eV in RPBE. Each relaxed cell was searched for lower electronic states of that symmetry. A strained one starts from the unstrained structure and magnetic order, so another form may come lower under strain. Dipoles come from the stress less the perfect supercell's, averaged over the defect's own symmetry.", "known_error": "This kind missed its check against measurements. The main methods missed five measured migration volumes, all small and four of them in metals, by 93% of their mean size on average, and one in its sign. PBEsol came within 15% on average of ten activation volumes of diffusion in Cu, Ag, Au and Al, but those are mostly the vacancy's formation. Five interstitials' anisotropies at rest in bcc metals came within 4% on average, though four were measured only as one range. No compound or saddle's anisotropy was checked. The k-mesh suits the barrier and the migration volume, in which its error mostly cancels, but is coarse for each state's own relaxation volume and dipole. ", "definitions": "Strain and stress are positive in tension. The conventional cell's a lies along x and its b in the plane of x and y, and tensors are listed as xx, yy, zz, yz, xz and xy. The elastic dipole is minus the formation energy's slope in the strain, with the atoms' chemical potentials fixed. The relaxation volume is that energy's slope in the pressure, where 1 Å³ is 6.24 meV/GPa. It's the crystal's change of volume at a fixed number of sites. An atom's listed neighbours are only its nearest, and may leave out bonds that are over about a tenth longer. So these volumes and the series leave out the new site that a vacancy's atom may take elsewhere, which its formation volume and enthalpy would include. The barrier is the saddle's energy over the lowest form's, which needn't lie beside it, and leaves out the defect's formation. The migration dipole is the saddle's less the mean over the lowest form's orientations, and a positive migration volume means that pressure raises the barrier. Under biaxial strain the crystal is a film on the named plane with a free face, and under uniaxial stress a bar along the named direction with free sides, both by linear elasticity.", "notes": ["In this host the slopes under biaxial strain or uniaxial stress depend on the k-mesh, and are rough. In four repeats on a finer k-mesh in this host, a slope under biaxial strain or uniaxial stress moved by 12 to 43% of its record's largest.", "Another form lay within 0.15 eV of the lowest, and could fall below it under strain.", "Another path's top lay within 0.15 eV of this saddle, and could come lower under strain.", "Without strain, one such path runs only along one line, or any equivalent one, and the search found none as low that spreads further.", "At a biaxial strain of +2% in PBEsol, the saddle may have changed its form, as an atom moved 0.58 Å."], "host_crystal": {"space_group": "Pnma", "a_b_c_Å": {"PBEsol": [5.099, 3.359, 5.511], "r²SCAN": [5.111, 3.345, 5.568], "RPBE": [5.213, 3.378, 5.667]}, "volume_per_atom_Å3": {"PBEsol": 11.8, "r²SCAN": 11.9, "RPBE": 12.48}, "bulk_modulus_GPa": {"PBEsol": 182, "r²SCAN": 179, "RPBE": 156}, "elastic_constants_in_PBEsol_GPa": {"C11": 294, "C12": 178, "C13": 100, "C22": 244, "C23": 165, "C33": 246, "C44": 119, "C55": 142, "C66": 141}}, "lowest_form": {"structure_in_PBEsol": {"point_group_within_0.04_Å": "1", "in_words": "One Ru has 6 Si at 2.31 to 2.43 Å, and lies on a site of Ni, which in the perfect crystal has 6 neighbours at a mean 2.33 Å. A site of Ni, which in the perfect crystal has 6 neighbours at a mean 2.33 Å, is empty, with 6 Si at 2.09 to 2.31 Å from its middle.", "nearest_atoms_Å": ["Ru -0.01 1.65 0.01", "Si -1.55 -1.64 -1.40", "Si -0.94 -3.20 1.19", "Si -0.95 -0.11 1.22", "Si 0.87 -1.66 2.12", "Si 1.57 -0.03 -0.54", "Si 1.56 -3.28 -0.52", "Si -1.71 1.69 -1.56", "Si -0.96 3.40 1.27", "Si 0.85 1.71 2.24", "Si 1.60 3.38 -0.57"]}, "Bader_charges_and_volumes_in_PBEsol": "Ru -1.09 e and 16.7 Å³; the perfect host's Ni -0.57 e and 12.2 Å³; the perfect host's Si +0.57 e and 11.4 Å³", "elastic_dipole_eV": {"PBEsol": [0.4, -2.5, 2.8, -0.1, 0.3, -0.2], "r²SCAN": [0.8, -2.5, 4.0, -0.1, 0.5, -0.2], "RPBE": [-0.1, -3.5, 2.7, -0.1, 0.5, -0.2]}, "relaxation_volume_Å3": {"PBEsol": 1.0, "r²SCAN": 1.4, "RPBE": 0.3}}, "saddle": {"structure_in_PBEsol": {"point_group_within_0.04_Å": "1", "in_words": "One Ru lies between the sites, with 5 Si at 2.25 to 2.51 Å. One Si lies between the sites, with 4 Ni at 2.21 to 2.33 Å and 1 Ru at 2.25 Å. A site of Ni, which in the perfect crystal has 6 neighbours at a mean 2.33 Å, is empty, with 3 Si at 1.99 to 2.09 Å, 1 Si at 2.26 Å and 1 Si at 2.55 Å from its middle. A site of Ni, which in the perfect crystal has 6 neighbours at a mean 2.33 Å, is empty, with 1 Si at 2.13 Å and 4 Si at 2.31 to 2.47 Å from its middle. A site of Si, which in the perfect crystal has 6 neighbours at a mean 2.33 Å, is empty, with 4 Ni at 2.41 to 2.50 Å from its middle. The host's other largest moves are Si by 0.39 Å and Si by 0.34 Å.", "nearest_atoms_Å": ["Si 0.03 -0.14 1.77", "Ru -0.16 0.42 -0.41", "Si -1.82 -1.46 -0.19", "Si 0.32 -1.52 -1.84", "Si -2.62 -0.12 -2.85", "Ni -1.20 -1.95 2.10", "Ni -1.23 1.70 2.02", "Ni 1.37 -1.89 1.35", "Si -2.17 1.49 -0.24", "Si 2.31 -0.10 -2.89", "Si 0.56 1.70 -2.19", "Ni 1.40 1.70 1.37", "Si 3.02 1.55 -0.22", "Si 3.02 -1.75 -0.23"]}, "Bader_charges_and_volumes_in_PBEsol": "Ru -1.06 e and 18.7 Å³; Si +0.75 e and 9.6 Å³", "elastic_dipole_eV": {"PBEsol": [1.6, 1.8, 6.2, -2.0, 0.7, 1.3], "r²SCAN": [1.4, 1.4, 7.4, -2.0, 2.3, 1.5], "RPBE": [0.9, 0.5, 6.1, -1.4, 1.9, 1.6]}, "relaxation_volume_Å3": {"PBEsol": 3.4, "r²SCAN": 3.7, "RPBE": 3.2}}, "hop": {"largest_moves_between_its_ends": "Ru by (2.6, 0.0, 0.7) Å", "barrier_eV": {"PBEsol": 2.9, "r²SCAN": 2.96, "RPBE": 2.72}, "migration_dipole_eV": {"PBEsol": [1.2, 4.3, 3.4, -2.0, 0.7, 1.3], "r²SCAN": [0.6, 3.9, 3.4, -2.0, 2.3, 1.5], "RPBE": [1.0, 4.0, 3.5, -1.4, 1.9, 1.6]}, "migration_volume_Å3": {"PBEsol": 2.4, "r²SCAN": 2.3, "RPBE": 2.9}, "slopes_of_the_barrier": {"meV_per_%_of_biaxial_strain": {"(0 0 1)": {"PBEsol": -18, "r²SCAN": -12, "RPBE": -16}}, "meV_per_%_of_strain_under_uniaxial_stress": {"[1 0 0]": {"PBEsol": 18, "r²SCAN": 21, "RPBE": 20}}}, "classical_rates_with_an_assumed_prefactor_of_1e13_per_s": {"at_400_°C": {"log10_of_hops_per_s": {"PBEsol": -8.7, "r²SCAN": -9.1, "RPBE": -7.4}, "factor_at_1_GPa_of_pressure": {"PBEsol": 0.77, "r²SCAN": 0.78, "RPBE": 0.73}, "range_of_the_methods_in_decades": 1.8}}}, "agreement_of_the_methods": "Each of the defect's volumes and slopes has 3 methods. Of the 5 that aren't close to zero, they agree on every sign, and their range is a median 20% of the largest size.", "series_in_PBEsol": {"hydrostatic_pressure": {"volume_change_%": [-1.5, 0.0, 1.5], "pressure_GPa": [2.82, 0.0, -2.63], "lowest_form": {"mean_distance_from_Ru_to_its_6_nearest_Si_Å": [2.358, 2.367, 2.375], "mean_distance_from_an_empty_site_of_Ni_to_its_neighbours_Å": [2.212, 2.229, 2.246]}, "saddle": {"mean_distance_from_Ru_to_its_5_nearest_Si_Å": [2.356, 2.365, 2.374], "mean_distance_from_an_empty_site_of_Ni_to_its_neighbours_less_any_that_has_left_its_site_Å": [2.242, 2.25, 2.259]}, "barrier_eV": [2.945, 2.904, 2.863]}, "biaxial_strain_on_(0 0 1)": {"strain_%": [-2.0, -1.0, 0.0, 1.0, 2.0], "stress_GPa": [-6.68, -3.2, 0.0, 2.91, 5.59], "volume_change_per_unit_strain": 0.92, "lowest_form": {"mean_distance_from_Ru_to_its_6_nearest_Si_Å": [2.353, 2.36, 2.367, 2.375, 2.383], "mean_distance_from_an_empty_site_of_Ni_to_its_neighbours_Å": [2.196, 2.213, 2.229, 2.244, 2.259]}, "saddle": {"mean_distance_from_Ru_to_its_5_nearest_Si_Å": [2.364, 2.364, 2.365, 2.366, 2.364], "mean_distance_from_an_empty_site_of_Ni_to_its_neighbours_less_any_that_has_left_its_site_Å": [2.208, 2.23, 2.25, 2.272, 2.3]}, "barrier_eV": [2.841, 2.898, 2.904, 2.864, 2.759]}, "uniaxial_stress_along_[1 0 0]": {"strain_%": [-1.0, 0.0, 1.0], "stress_GPa": [-1.74, 0.0, 1.46], "volume_change_per_unit_strain": 0.32, "lowest_form": {"mean_distance_from_Ru_to_its_6_nearest_Si_Å": [2.365, 2.367, 2.369], "mean_distance_from_an_empty_site_of_Ni_to_its_neighbours_Å": [2.226, 2.229, 2.232]}, "saddle": {"mean_distance_from_Ru_to_its_5_nearest_Si_Å": [2.362, 2.365, 2.367], "mean_distance_from_an_empty_site_of_Ni_to_its_neighbours_less_any_that_has_left_its_site_Å": [2.263, 2.25, 2.243]}, "barrier_eV": [2.874, 2.904, 2.915]}}, "run_times": ["PBEsol relaxation and search for lower states of the perfect supercell, in the DFT code (96 atoms): 40 s on 32 vCPUs (AMD EPYC).", "PBEsol relaxation and search for lower states, in the DFT code (95 atoms): 172 s on 32 vCPUs (AMD EPYC).", "PBEsol relaxations and searches for lower states under strain of the perfect supercell, in the DFT code, 3 runs (96 atoms): 86 to 167 s each on 32 vCPUs (AMD EPYC).", "PBEsol relaxations and searches for lower states under strain, in the DFT code, 3 runs (95 atoms): 457 to 1,070 s each on 32 vCPUs (AMD EPYC, Intel Xeon).", "PBEsol saddle search, in the DFT code (95 atoms): 135 s on 32 vCPUs (AMD EPYC).", "PBEsol saddle search and search for lower states, in the DFT code (95 atoms): 186 s on 32 vCPUs (AMD EPYC).", "PBEsol saddle searches and searches for lower states under strain, in the DFT code, 3 runs (95 atoms): 628 to 3,663 s each on 32 vCPUs (AMD EPYC, Intel Xeon).", "r²SCAN relaxation and search for lower states of the perfect supercell, in the DFT code (96 atoms): 93 s on 32 vCPUs (AMD EPYC).", "r²SCAN relaxation and search for lower states, in the DFT code (95 atoms): 433 s on 32 vCPUs (AMD EPYC).", "r²SCAN saddle search and search for lower states, in the DFT code (95 atoms): 607 s on 32 vCPUs (AMD EPYC).", "RPBE relaxation and search for lower states of the perfect supercell, in the DFT code (96 atoms): 44 s on 32 vCPUs (AMD EPYC).", "RPBE relaxation and search for lower states, in the DFT code (95 atoms): 193 s on 32 vCPUs (AMD EPYC).", "RPBE saddle search and search for lower states, in the DFT code (95 atoms): 447 s on 32 vCPUs (Intel Xeon)."]}